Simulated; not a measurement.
{"formula": "AlPTe4", "space_group": "P-42c", "property": "band gap under pressure", "method": {"name": "r²SCAN+rVV10, from cells of slightly less and more volume with the shape and atoms relaxed, at 0 K", "program": "dft", "known_error": "In our tests of r²SCAN on nine mostly stiff crystals without moments, the gap's dE/d ln V was on average 1.0 eV from the measured one and its dE/dP 7 meV per GPa, though a soft crystal's error per GPa can be many times that."}, "notes": ["Its molecules, chains or layers are only weakly bound to one another, so the modulus, and any slope per GPa, is rough.", "The slopes leave out spin–orbit coupling, which can change them.", "The remaining notes are on the crystal's structure and ground state.", "Without spin–orbit coupling, a narrow gap in r²SCAN+rVV10 of a compound of Sb, Te, Hg or Tl can be too wide as well as too narrow."], "caution": "The crystal's structure or ground state is in some doubt; see the notes after the results.", "values": {"gap_slope_with_pressure_meV_per_GPa": -280, "gap_slope_with_log_volume_eV": 5.09, "least_direct_gap_slope_with_log_volume_eV": 5.09, "hydrostatic_bulk_modulus_GPa": 18.2}, "structure": {"cell": {"a": 6.741, "c": 9.166}, "sites": [["Al", "2a", 0, 0, 0.25], ["P", "2b", 0.5, 0, 0.25], ["Te", "8n", 0.1922, 0.2603, 0.5922]], "relaxed_in": "r²SCAN+rVV10", "starting_structure": "a guess, made by putting other elements into another crystal's structure, and relaxing or resizing it with learned potentials"}, "ground_state": {"method": "r²SCAN+rVV10", "program": "dft", "energy_above_hull_meV_per_atom": 109, "band_gap_eV": 0.65, "band_gap_with_spin_orbit_eV": 0.62, "magnetic_order": "none"}, "notes_on_the_results": {"notes": ["With 2% less and more volume (steps of 0.02 in ln V), and the shape and atoms relaxed, the pressure changes by +0.38 and −0.35 GPa, which is a bulk modulus of 18.2 GPa. Each 1% of volume changes a by 0.26% and c by 0.48%.", "The r²SCAN+rVV10 gap changes by −103 meV when squeezed and by +100 meV when stretched, so dE/d ln V is 5.09 eV and dE/dP is −280.0 meV per GPa.", "The gap stays direct, so the least direct gap has nearly the same slope.", "The remaining notes are on the crystal's structure and ground state.", "Learned potentials relaxed some other structures of this formula and put them higher, and DFT didn't calculate them, so one may still be lower."]}, "run_times": {"this_property": ["r²SCAN+rVV10 relaxation in a fixed cell, 5 runs (12 atoms, 96 k-points): from 7 s (1 step) to 24 s (5 steps) on 16 vCPUs (AMD EPYC), summing to 76 s.", "r²SCAN+rVV10 single point with band energies, 3 runs (12 atoms, 64 k-points, bands at 30 k-points): 8 to 11 s each on 16 vCPUs, summing to 28 s.", "Together these used 28 vCPU-minutes."]}}